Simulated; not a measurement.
{"formula": "KPaTiO5", "space_group": "C2/c", "property": "orbital make-up of the electronic states", "method": {"name": "r²SCAN, with Löwdin's projections of the states", "program": "our DFT code", "known_error": "In our tests on 61 crystals, our DFT code and VASP agreed within 0.05 eV on a centre and 1 point on a share nine times in ten, but another choice of orbitals often changes a share by 10 to 60% of itself, and typically moves a centre by 0.1 eV, or by 0.3 for an early metal's d and 0.7 for a metal's p."}, "notes": ["Our DFT code projects the states on free atoms' orbitals, made orthogonal by Löwdin's method, and our own script averages over energy, so counts and shares are approximate.", "A shell's centre is the mean energy of the middle 80% of its filled states, over all its element's atoms, and its marks are the means around their 10% and 90% points. Its count includes its share of the bonds, so a formally empty shell has one too.", "What a shell has below the lowest energy that is counted, as in the 2s bands of N, O and F, is left out, so its count can be short.", "Energies are from the valence-band top, and states are counted down to −12 eV, or −17 for K 3p. A shell may have gaps between its marks, so its centre is a mean and needn't be a level. Weight in a distant band can pull a mark far out, and the centre too.", "In reality the 5f states of Pa are much changed by spin–orbit coupling and by correlation, which are left out, so their figures are only a rough guide.", "The shares of the highest filled and the lowest empty state are means over any states that are degenerate with them. Those within 0.3 eV can differ, since a flatter band nearby can outweigh that state.", "The rest of the states lies in shells that aren't named, such as most elements' outer s, or in no orbital, as between the atoms. Most metals' empty p shells aren't projected on, so their neighbours' counts and shares take in part of that weight.", "The d shell of Pa is wide enough to take in part of the neighbours' states, so its weight in the filled states can be too high.", "The remaining notes are on the crystal's structure and ground state.", "Few compounds of Pa have been made, so a missing competing phase is likelier than usual.", "Where empty 5f levels set the gap, that in r²SCAN can be far narrower than a hybrid functional's, and we haven't tested it against measurement.", "With spin–orbit coupling a gap in r²SCAN is usually too narrow, so it needn't be nearer the real one than the gap without."], "values": {"filled_shells": {"K 3p": {"electrons_per_atom": 6.0, "centre_eV": -11.08, "lower_mark_eV": -11.1, "upper_mark_eV": -11.0}, "Pa 6d": {"electrons_per_atom": 1.6, "centre_eV": -2.77, "lower_mark_eV": -3.5, "upper_mark_eV": -1.6}, "Pa 5f": {"electrons_per_atom": 1.5, "centre_eV": -1.6, "lower_mark_eV": -2.5, "upper_mark_eV": -0.6}, "Ti 3d": {"electrons_per_atom": 2.0, "centre_eV": -2.36, "lower_mark_eV": -3.3, "upper_mark_eV": -1.3}, "O 2p": {"electrons_per_atom": 4.7, "centre_eV": -1.76, "lower_mark_eV": -3.1, "upper_mark_eV": -0.5}}, "shares_within_0.3_eV_of_the_valence_band_top_percent": {"O 2p": 84, "Pa 5f": 7, "Ti 3d": 1, "Pa 6d": 1, "the rest": 7}, "shares_within_0.3_eV_of_the_conduction_band_bottom_percent": {"Pa 5f": 90, "Ti 3d": 8, "O 2p": 1, "the rest": 1}, "shares_of_the_highest_filled_state_percent": {"O 2p": 77, "Pa 5f": 12, "the rest": 10}, "shares_of_the_lowest_empty_state_percent": {"Pa 5f": 88, "Ti 3d": 10, "O 2p": 1, "the rest": 1}}, "structure": {"cell": {"a": 7.477, "b": 9.842, "c": 8.045, "beta": 114.89}, "sites": [["K", "4e", 0, 0.3328, 0.25], ["Pa", "4a", 0, 0, 0], ["Ti", "4e", 0, 0.6857, 0.25], ["O", "4e", 0, 0.0677, 0.25], ["O", "8f", 0.0896, 0.2053, 0.6164], ["O", "8f", 0.193, 0.4275, 0.899]], "relaxed_in": "r²SCAN", "starting_structure": "a calculated one from the Alexandria database"}, "ground_state": {"method": "r²SCAN", "program": "our DFT code", "energy_above_hull_meV_per_atom": 34, "magnetic_order": "none"}, "notes_on_the_results": {"notes": ["The highest energy at which K 3p holds most of the states is −10.96 eV, and the next band begins 7.00 eV above that."]}, "run_times": {"this_property": ["Our DFT code, r²SCAN single point with density of states (16 atoms, 100 k-points, 800-point k-mesh for the density of states): 50 s on 16 vCPUs (AMD EPYC)."]}}